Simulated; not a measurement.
{"property": "formation energy and charge levels of a defect in a 2D semiconductor or insulator", "host": "monolayer WSe₂ (2H) under 2% biaxial tension", "formula": "WSe2", "defect": "Cr on a site of W", "symbol": "Cr_W", "series": ["Atoms on a site of W, in monolayer WSe₂ under 2% biaxial tension, with what is put in changing", "Cr_W in monolayer WSe₂, with the biaxial strain changing"], "method": "Plane-wave PAW DFT in our DFT code, on a free-standing monolayer that repeats only in its plane, with no symmetry and no vibrations. r²SCAN+rVV10 made 71 rough relaxations in a cell of 48 sites at one k-point, from different sites, remade bonds, random moves and net spins, and from the lowest neutral shapes among 120 relaxations in a learned potential. The search had no starts from the learned potential PET-MAD. In 3,051 other cases its starts gave a neutral form over 0.1 eV (4% of a typical gap) below the other first starts' in 1.0%, and such a form of another defect in 2.4%. That test covered only neutral states. r²SCAN+rVV10 relaxed the lowest few at each charge in the main cell of 108 sites at Γ, and HSE06, which has no dispersion here, relaxed the lowest few of those, and each charge's shape at the next. r²SCAN+rVV10 also tried HSE06's lowest. rev-vdW-DF2 relaxed only r²SCAN+rVV10's lowest, or failing that HSE06's. Each of these three functionals has its own lattice, which is strained and held. Forces were brought under 0.025 eV/Å. The charges from −2 to +2 were tried. The screened hybrid is a single point on HSE06's structure. It is r²SCAN with a share of exact exchange that follows the sheet's calculated screening, from 6% at short range to 100% at long range. Spin–orbit coupling is only in the values that name it, which are single points with any moment along the normal. Each listed charge's lowest state in the main cell was tested by our DFT code's search for lower electronic states. A charged cell is corrected to a lone defect by our own form of the dielectric-slab correction (after Komsa and others, Phys. Rev. X 4, 031044), with r²SCAN+rVV10's static polarisabilities and the far atoms' potentials.", "lab_check_and_known_error": "This kind missed its lab check for levels, sites and ionisation energies, and passed it for the type of doping. The levels were measured by tunnelling in Mo and W dichalcogenides on substrates, while these sheets are free, and are themselves uncertain by 0.1 to 0.35 eV. With spin–orbit shifts added, HSE06's one-electron levels missed 21 measured depths by 0.30 eV on average (14% of the gap, against a mark of 10%), mostly by being shallower, and ordered 87% of clearly different pairs rightly. Its charge transition levels missed 12 by 0.29 eV (15%), the screened hybrid's by 0.27 (14%), and both ordered only 55% rightly. HSE06 had the measured type of doping in 24 of 26 cases, and the site, shape or spin in 10 of 14, some of them measured on thicker crystals, and two hosts' ionisation energies missed by 3% on average. Before doubtful measurements were set aside those were 25 of 29, 10 of 15 and, for three hosts, 6%. No formation energy was checked against a measurement. In r²SCAN+rVV10, and mostly in Mo and W dichalcogenides, a cell about twice as large moved formation energies and levels by 0.02 eV on average (under 1% of the mean energy or gap), though a shallow carrier's can move by 0.2. In that functional VASP repeated 49 formation energies to 0.02 eV on average (0.7% of their mean size), and 99 levels to under 0.01 eV (0.3% of the gap). In 59 cases from across this kind, a search with three times the starts found an HSE06 state that was over 0.1 eV lower (4% of a typical gap) at 10 of 195 charges, by up to 0.85 eV, though at none in a Mo or W dichalcogenide.", "definitions": "A defect counts as named while its guests stay near their sites and no other atom leaves its own by most of a bond. Other defects of the same atoms, such as swaps, weren't searched in full. Charge transition levels are thermodynamic, between the lowest shapes and spins found at each charge, and include the weakly screened energy of charging a sheet in vacuum. Of the band gaps, only the screened hybrid's and G₀W₀'s have that energy too, so a level just beyond another method's edge (a negative depth) can be inside a free sheet's gap. The screened hybrid's depths can be a few tenths of an eV too large, as its gap is mostly wider than G₀W₀'s and lacks spin–orbit coupling. A substrate or a dielectric would narrow the gap, and make donors and acceptors shallower. A carrier spreads over the cell if its mean weight on the outer half of the atoms is over 60% of that on all. A charge that is only such a carrier isn't counted, and a method that doesn't hold a charge has no value for its levels. A defect that is positive at mid-gap acts as a donor, and one that is negative as an acceptor, while a neutral one may still be a deep trap. There two charges are given where a level lies within 0.1 eV, and a neutral defect's spread carrier counts as given up. The screening length is 2π times the in-plane polarisability. One-electron levels are Kohn–Sham eigenvalues above that method's valence band, aligned by the far atoms with no charge correction. They're among the ten bands on either side of the last filled one, less those that spread over the cell. Without spin or spin–orbit coupling each holds two electrons. HSE06's solid reservoirs have r²SCAN+rVV10's cells, which are scaled to its own minimum unless they hold layers, chains or molecules. In a limit that is rich in one of the host's elements, the monolayer sets the other's, and no further compound is considered. A method in which the monolayer is unstable against its elements has no such limits. Heights count from the bent sheet, and nearest atoms are in Å from the defect's middle, with z along the normal. Moments are Hirshfeld's. A small v is a vacancy.", "notes": ["The functionals differ over magnetic metals, and HSE06 suits them least, so formation energies from metallic Cr are less sure, though the levels don't rest on that. In HSE06, r²SCAN+rVV10 and rev-vdW-DF2 that metal has 3.2, 2.4 and 0.7 μB, and a cohesion of 2.8, 3.7 and 4.3 eV an atom.", "Cr_W(+1) has opposed moments in HSE06, which favours them, so it may be a broken-symmetry stand-in for the true spin state. Its largest moment is 2.7 μB there, and 2.0 in r²SCAN+rVV10.", "Cr_W(0) has opposed moments in HSE06, which favours them, so it may be a broken-symmetry stand-in for the true spin state. Its largest moment is 2.5 μB there, and 1.9 in r²SCAN+rVV10.", "Cr_W(0) ended with other moments in rev-vdW-DF2 than it started with.", "Cr_W(-1) has opposed moments in HSE06, which favours them, so it may be a broken-symmetry stand-in for the true spin state. Its largest moment is 2.6 μB there, and 2.0 in r²SCAN+rVV10.", "Cr_W(-1) ended with other moments in rev-vdW-DF2 than it started with.", "At the charge +2, HSE06 didn't hold a further hole at the defect.", "In HSE06 the level to the charge -2 lies well inside the conduction band, and isn't listed.", "In the screened hybrid the charge +1 is stable over less than 0.15 eV, which is within the method's error."], "host_values": {"lattice_constants_Å": {"HSE06": [3.353], "r²SCAN+rVV10": [3.365], "rev-vdW-DF2": [3.37]}, "bonds_in_HSE06_Å": {"W–Se": [2.54]}, "band_gap_eV": {"HSE06": 1.79, "screened hybrid": 2.29, "r²SCAN+rVV10": 1.46, "rev-vdW-DF2": 1.37, "r²SCAN+rVV10 with spin–orbit coupling": 1.17}, "valence_band_from_the_vacuum_eV": {"HSE06": -5.56, "screened hybrid": -5.84, "r²SCAN+rVV10": -5.44, "rev-vdW-DF2": -5.41, "r²SCAN+rVV10 with spin–orbit coupling": -5.17}, "static_screening_length_in_r²SCAN+rVV10_Å": 45.5, "formation_energy_eV_per_formula_unit": {"HSE06": -1.91, "r²SCAN+rVV10": -1.59, "rev-vdW-DF2": -1.45}}, "formation_energy_when_neutral_eV": {"from bcc Cr and bcc W": {"HSE06": 1.07, "r²SCAN+rVV10": 0.59, "rev-vdW-DF2": 0.42}, "on the two limits": "They are lower bounds, since a guest's own compounds with the host's elements may form first, which can raise them by several eV.", "W-rich, with Cr from bcc Cr": {"HSE06": 1.07, "r²SCAN+rVV10": 0.59, "rev-vdW-DF2": 0.42}, "Se-rich, with Cr from bcc Cr": {"HSE06": -0.84, "r²SCAN+rVV10": -1.0, "rev-vdW-DF2": -1.02}}, "charge_with_the_Fermi_level_at_mid_gap": {"HSE06": "0", "screened hybrid": "0", "r²SCAN+rVV10": "0", "rev-vdW-DF2": "0"}, "charges_stable_within_the_gap": {"HSE06": [0, -1], "screened hybrid": [1, 0, -1]}, "charge_transition_levels": [{"transition": "(+1/0)", "from_the_vacuum_eV": {"HSE06": -5.7, "screened hybrid": -5.73, "r²SCAN+rVV10": -5.68}, "above_the_valence_band_eV": {"HSE06": -0.13, "screened hybrid": 0.12, "r²SCAN+rVV10": -0.24}, "below_the_conduction_band_eV": {"HSE06": 1.93, "screened hybrid": 2.17, "r²SCAN+rVV10": 1.7}}, {"transition": "(0/-1)", "from_the_vacuum_eV": {"HSE06": -4.12, "screened hybrid": -4.11, "r²SCAN+rVV10": -4.1, "rev-vdW-DF2": -3.95, "r²SCAN+rVV10 with spin–orbit coupling": -4.09}, "above_the_valence_band_eV": {"HSE06": 1.44, "screened hybrid": 1.74, "r²SCAN+rVV10": 1.34, "rev-vdW-DF2": 1.45, "r²SCAN+rVV10 with spin–orbit coupling": 1.08}, "below_the_conduction_band_eV": {"HSE06": 0.35, "screened hybrid": 0.55, "r²SCAN+rVV10": 0.12, "rev-vdW-DF2": -0.09, "r²SCAN+rVV10 with spin–orbit coupling": 0.09}}], "agreement_of_the_methods": "HSE06, r²SCAN+rVV10 and rev-vdW-DF2 agree on the sign of the formation energy from the elements, and span 0.65 eV, or 61% of the largest. HSE06, screened hybrid, r²SCAN+rVV10 and rev-vdW-DF2 agree on its charge at mid-gap. From the vacuum, the 3 functionals' (+1/0) levels span 0.05 eV, or 3% of HSE06's gap. From the vacuum, the 4 functionals' (0/-1) levels span 0.17 eV, or 9% of HSE06's gap.", "states": [{"charge": 1, "method": "HSE06", "net_spin_μB": 1, "structure": "One Cr lies on a site of W, with 6 Se at 2.49 (×2) and 2.53 (×4) Å and 6 W at 3.37 (×2), 3.41 (×2) and 3.45 (×2) Å.", "largest_moments_μB": ["Cr 2.67", "W -0.30", "W -0.30", "W -0.26", "W -0.26", "Se -0.12", "Se -0.12"], "Bader_charges_e": ["Cr +1.10"], "one_electron_levels_in_the_gap_eV": {"HSE06": ["1.02: up, empty, 55% on W, 33% on Se, 12% on Cr", "1.24: up, empty, 56% on W, 31% on Se, 13% on Cr", "1.36: up, empty, 61% on W, 30% on Se, 9% on Cr", "0.42: down, empty, 62% on W, 32% on Se, 7% on Cr"]}, "charge_correction_eV": 0.69, "nearest_atoms": ["Cr 0.00 0.00 0.00", "Se 1.65 -0.95 1.61", "Se 1.65 -0.95 -1.61", "Se -0.02 1.97 1.59", "Se -0.02 1.97 -1.59", "Se -1.71 -0.97 1.59", "Se -1.71 -0.97 -1.59", "W 1.67 -2.92 0.00", "W 3.37 0.01 0.00", "W 1.68 2.97 0.00", "W -1.73 -2.94 0.00", "W -1.69 3.01 0.00", "W -3.45 -0.04 0.00"], "next_states_found": [{"higher_by_eV": {"HSE06": 0.42}, "net_spin_μB": 3, "structure": "One Cr lies 0.14 Å sideways from a site of W, with 6 Se at 2.49 (×2), 2.52 (×2) and 2.56 (×2) Å and 6 W at 3.29, 3.33, 3.36, 3.45, 3.57 and 3.60 Å."}]}, {"charge": 0, "method": "HSE06", "net_spin_μB": 0, "structure": "One Cr lies on a site of W, with 6 Se at 2.50 Å and 6 W at 3.40 Å.", "largest_moments_μB": ["Cr 2.54", "W -0.28", "W -0.28", "W -0.28", "W -0.28", "W -0.28", "W -0.28"], "Bader_charges_e": ["Cr +1.10"], "one_electron_levels_in_the_gap_eV": {"HSE06": ["1.45 (×2): up, empty, 60% on W, 30% on Se, 11% on Cr", "1.47: up, empty, 52% on W, 34% on Se, 14% on Cr"], "r²SCAN+rVV10 with spin–orbit coupling": ["0.82: empty", "0.91: empty", "0.98: empty"]}, "nearest_atoms": ["Cr 0.00 0.00 0.00", "Se -1.67 -0.96 -1.60", "Se 0.00 1.93 -1.60", "Se -1.67 -0.96 1.60", "Se 0.00 1.93 1.60", "Se 1.67 -0.96 1.60", "Se 1.67 -0.96 -1.60", "W -1.69 2.95 0.00", "W 1.71 -2.94 0.00", "W 3.39 -0.01 0.00", "W 1.69 2.95 0.00", "W -3.40 -0.01 0.00", "W -1.71 -2.93 0.00"], "next_states_found": [{"higher_by_eV": {"HSE06": 0.44}, "net_spin_μB": 2, "structure": "One Cr lies 0.16 Å sideways from a site of W, with 6 Se at 2.46 (×2) and 2.54 (×4) Å and 6 W at 3.27 (×2), 3.39 (×2) and 3.60 (×2) Å."}]}, {"charge": -1, "method": "HSE06", "net_spin_μB": 1, "structure": "One Cr lies 0.14 Å sideways from a site of W, with 6 Se at 2.48 (×2) and 2.51 (×4) Å and 6 W at 3.29 (×2), 3.38 (×2) and 3.55 (×2) Å.", "largest_moments_μB": ["Cr 2.57", "W -0.26", "W -0.26", "W -0.25", "W -0.25", "Se -0.10", "Se -0.10"], "Bader_charges_e": ["Cr +1.12"], "one_electron_levels_in_the_gap_eV": {"HSE06": ["0.76: up, filled, 59% on W, 32% on Se, 9% on Cr", "1.56: up, empty, 63% on W, 27% on Se, 10% on Cr", "1.78: up, empty, 47% on W, 35% on Se, 18% on Cr", "0.12: down, filled, 63% on W, 31% on Se, 6% on Cr", "0.15: down, filled, 67% on W, 29% on Se", "0.40: down, filled, 63% on W, 31% on Se, 6% on Cr"], "r²SCAN+rVV10 with spin–orbit coupling": ["0.03: filled", "0.22: filled", "0.62: filled", "1.01: empty"]}, "charge_correction_eV": 0.72, "nearest_atoms": ["Cr 0.00 0.00 0.00", "Se -1.62 -1.11 1.57", "Se 1.62 -1.11 1.57", "Se 1.62 -1.11 -1.58", "Se -1.62 -1.11 -1.58", "Se 0.00 1.87 1.63", "Se 0.00 1.87 -1.63", "W -1.68 2.83 0.00", "W 1.67 2.84 0.00", "W -3.37 -0.16 0.00", "W 3.37 -0.16 0.00", "W 1.65 -3.14 0.00", "W -1.66 -3.14 0.00"], "next_states_found": [{"higher_by_eV": {"HSE06": 0.51}, "net_spin_μB": 3, "structure": "One Cr lies 0.15 Å sideways from a site of W, with 6 Se at 2.47 (×2), 2.52 (×2) and 2.56 (×2) Å and 6 W at 3.25, 3.30, 3.41, 3.51, 3.54 and 3.59 Å."}]}], "run_times": ["r²SCAN+rVV10 single point in our DFT code (48 atoms): 22 s on 4 vCPUs (AMD EPYC).", "r²SCAN+rVV10 rough relaxations of the search, up to eight in turn, in our DFT code, 19 runs (48 atoms): 40 to 1,864 s each on 4 vCPUs (AMD EPYC 9755).", "relaxations with a learned potential, and not DFT (48 atoms): 2 s on one shared H100.", "r²SCAN+rVV10 single point in our DFT code, 6 runs (108 atoms): 34 to 185 s each on 16 vCPUs (AMD EPYC, AMD EPYC 9755).", "r²SCAN+rVV10 relaxation in our DFT code, 10 runs (108 atoms): 233 to 352 s each on 16 vCPUs (AMD EPYC 9755, Intel Xeon 6975P-C).", "HSE06 single point in our DFT code (108 atoms): 14 s on one H200.", "HSE06 relaxation in our DFT code, 12 runs (108 atoms): 15 to 35 s each on one H100.", "HSE06 search for a lower electronic state in our DFT code, 4 runs (108 atoms): 47 to 59 s each on one H100.", "r²SCAN+rVV10 search for a lower electronic state in our DFT code, 4 runs (108 atoms): 506 to 571 s each on 16 vCPUs (AMD EPYC 9755).", "screened hybrid single point in our DFT code (108 atoms): 32 s on one H200.", "screened hybrid single point with a search for a lower electronic state in our DFT code, 4 runs (108 atoms): 92 to 127 s each on one H100.", "rev-vdW-DF2 single point in our DFT code (108 atoms): 33 s on 16 vCPUs (AMD EPYC).", "rev-vdW-DF2 relaxation with a search for a lower electronic state in our DFT code, 4 runs (108 atoms): 290 to 351 s each on 16 vCPUs (AMD EPYC 9755, Intel Xeon 6975P-C).", "r²SCAN+rVV10 spin–orbit single point in our DFT code (108 atoms): 16 s on one H200.", "r²SCAN+rVV10 spin–orbit single point with a search for a lower electronic state in our DFT code, 4 runs (108 atoms): 40 to 47 s each on one H100."]}